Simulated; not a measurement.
{"formula": "C15H10N4O2", "space_group": "P-1", "property": "orbital make-up of the electronic states", "method": {"name": "r²SCAN+rVV10, with Löwdin's projections of the states", "program": "our DFT code", "known_error": "In our tests on 61 crystals, our DFT code and VASP agreed within 0.05 eV on a centre and 1 point on a share nine times in ten, but another choice of orbitals often changes a share by 10 to 60% of itself, and typically moves a centre by 0.1 eV, or by 0.3 for an early metal's d and 0.7 for a metal's p."}, "notes": ["Our DFT code projects the states on free atoms' orbitals, made orthogonal by Löwdin's method, and our own script averages over energy, so counts and shares are approximate.", "A shell's centre is the mean energy of the middle 80% of its filled states, over all its element's atoms, and its marks are the means around their 10% and 90% points. Its count includes its share of the bonds, so a formally empty shell has one too.", "What a shell has below the lowest energy that is counted, as in the 2s bands of N, O and F, is left out, so its count can be short.", "Energies are from the valence-band top, and states are counted down to −12 eV. A shell may have gaps between its marks, so its centre is a mean and needn't be a level. Weight in a distant band can pull a mark far out, and the centre too.", "The shares of the highest filled and the lowest empty state are means over any states that are degenerate with them. Those within 0.3 eV can differ, since a flatter band nearby can outweigh that state.", "The rest of the states lies in shells that aren't named, such as most elements' outer s, or in no orbital, as between the atoms.", "The remaining notes are on the crystal's structure and ground state.", "In a crystal of molecules, the gap in r²SCAN+rVV10 was typically 35 to 45% narrower than by G₀W₀ in our tests."], "values": {"filled_shells": {"C 2p": {"electrons_per_atom": 2.6, "centre_eV": -5.09, "lower_mark_eV": -9.6, "upper_mark_eV": -1.2}, "H 1s": {"electrons_per_atom": 0.7, "centre_eV": -6.07, "lower_mark_eV": -9.9, "upper_mark_eV": -3.5}, "O 2p": {"electrons_per_atom": 4.5, "centre_eV": -4.41, "lower_mark_eV": -8.9, "upper_mark_eV": -1.2}, "N 2p": {"electrons_per_atom": 3.3, "centre_eV": -4.86, "lower_mark_eV": -9.6, "upper_mark_eV": -1.0}}, "shares_within_0.3_eV_of_the_valence_band_top_percent": {"C 2p": 45, "N 2p": 34, "O 2p": 19, "the rest": 1}, "shares_within_0.3_eV_of_the_conduction_band_bottom_percent": {"C 2p": 76, "O 2p": 10, "N 2p": 9, "the rest": 5}, "shares_of_the_highest_filled_state_percent": {"N 2p": 42, "C 2p": 40, "O 2p": 16, "the rest": 2}, "shares_of_the_lowest_empty_state_percent": {"C 2p": 75, "O 2p": 10, "N 2p": 9, "the rest": 6}}, "structure": {"cell": {"a": 5.619, "b": 8.001, "c": 13.276, "alpha": 74.92, "beta": 88.02, "gamma": 91.05}, "sites": [["C", "2i", 0.0299, 0.1594, 0.063], ["C", "2i", 0.0488, 0.6218, 0.094], ["C", "2i", 0.0767, 0.5404, 0.6999], ["C", "2i", 0.1291, 0.4136, 0.2524], ["C", "2i", 0.1611, 0.3321, 0.8603], ["C", "2i", 0.1947, 0.4941, 0.1496], ["C", "2i", 0.2211, 0.4144, 0.7559], ["C", "2i", 0.2473, 0.0175, 0.6222], ["C", "2i", 0.2547, 0.1563, 0.5337], ["C", "2i", 0.274, 0.823, 0.8483], ["C", "2i", 0.3125, 0.1982, 0.9194], ["C", "2i", 0.3604, 0.7536, 0.4222], ["C", "2i", 0.364, 0.8927, 0.3339], ["C", "2i", 0.4382, -0.0043, 0.6873], ["C", "2i", 0.4495, 0.2715, 0.5114], ["H", "2i", 0.1243, 0.6047, 0.6191], ["H", "2i", 0.0953, 0.9286, 0.6413], ["H", "2i", 0.1059, 0.1737, 0.4825], ["H", "2i", 0.2411, 0.3132, 0.2957], ["H", "2i", 0.2083, 0.6639, 0.4378], ["H", "2i", 0.2185, 0.9139, 0.2809], ["H", "2i", 0.335, 0.0165, 0.0617], ["H", "2i", 0.355, 0.4607, 0.1122], ["H", "2i", 0.3814, 0.3757, 0.7213], ["H", "2i", 0.4531, 0.3803, 0.4426], ["O", "2i", 0.4479, 0.8538, 0.7739], ["O", "2i", 0.4998, 0.155, 0.883], ["N", "2i", 0.0725, 0.9148, 0.8446], ["N", "2i", 0.1029, 0.7112, 0.9917], ["N", "2i", 0.2342, 0.1174, 0.0198], ["N", "2i", 0.305, 0.6979, 0.9338]], "relaxed_in": "r²SCAN+rVV10", "starting_structure": "a measured one from the Crystallography Open Database"}, "ground_state": {"method": "r²SCAN+rVV10", "program": "our DFT code", "energy_above_hull_meV_per_atom": 234, "magnetic_order": "none"}, "notes_on_the_results": {"notes": ["The remaining notes are on the crystal's structure and ground state.", "Its volume ends 7% smaller than in the measured structure from which it began. The calculation leaves out thermal and zero-point expansion."]}, "run_times": {"this_property": ["Our DFT code, r²SCAN+rVV10 single point with density of states (62 atoms, 60 k-points, 350-point k-mesh for the density of states): 1.9 min on 16 vCPUs (AMD EPYC)."]}}